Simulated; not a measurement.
{"material": "Cr(110) on Ta-ended TaN(10−12) (tungsten carbide structure)", "family": "metal films on conducting carbides and nitrides", "design": {"metal": "Cr(110)", "substrate": "theta-TaN(10-12):Ta"}, "interface": "Cr(110) on Ta-ended TaN(10−12) (tungsten carbide structure)", "metal_structure": "bcc", "model": "A clean film on a clean face, at 0 K. It is strained to a common cell with at least six of its atoms to a layer, and never to a smaller one or a multiple of that, even where the two lattices match, so it usually meets the face at many different sites. The work of adhesion is the work to part them, or twice the metal's surface energy if that is less. The contact angle follows from it by the Young–Dupré equation.", "method": "r²SCAN+rVV10 with PAW at 450 eV, in our DFT code. The learned potential PET-MAD searched for the face's reconstruction and the film's placing, and DFT relaxed the lowest that it found, with the ceramic's lower half held and the film's outer layers rigid. There is no dipole correction. Each material's crystal and surface energy, and an insulator's band edges, were calculated once beforehand, and aren't among this design's timed runs.", "check_against_measurements": {"summary": "The work of adhesion was compared with published wetting, mostly read at second hand (Samsonov 1980, Xiao 1996, Nicholas 1998, Frage 2002, and others). Nearly all is of liquid drops, whose works were divided by 0.78, the median ratio of the liquids' measured tensions to the calculated surface energies. Only six pairs on these crystals were scored, too few for a verdict. Changes between Ag, Cu, Co and Ni on TiN were 0.89 J/m² off, against 1.68 for predicting none. The one change of substrate was 2.7 J/m² off, against a single doubtful angle for Co on ZrN, so the least change is supported only for a change of metal. On TiN and TiC, Ag, Cu, Co and Sn came out 0.5 to 1.2 J/m² too high. Pairs that reacted in the laboratory or were disputed were left out, though some are allowed here, such as Co on TiC. The angle was not scored, and the height is unchecked. Those six are all on the rock salt structure. Two that were found later, Cu on Mo₂C and Ag on Ti₂SnC, were missed by 0.1 and 0.2 J/m². The second was calculated to wet fully, so its value is just twice silver's surface energy. The other structures are unchecked, as are films of Sb, Bi and compounds.", "properties": {"work of adhesion": {"bar": "missed, with an error in a change of 1.30 J/m² where at most 0.45 was allowed, on 4 independent changes where 8 were needed", "least_change_taken_as_resolved": "1.5 J/m²"}}}, "warnings": ["This face's ending names its highest atoms, or an ionic crystal's highest cation, which needn't make up its whole outer plane.", "This method makes chromium far too magnetic, with 2.4 to 2.8 μB inside test films and a lattice constant of 2.945 Å in our DFT code, and 2.7 μB and 2.950 Å for the crystal in VASP, against a measured 0.62 μB and 2.884 Å (as quoted by Harris-Lee et al. 2021, arXiv:2103.02532). Held nonmagnetic, in cells of other strains, its surface energy was a quarter higher, and its work to part about 0.1 J/m² higher on three oxides and 1.0 higher on one nitride. So its values needn't be real chromium's.", "The pair was screened for reactions by a potential with no spin, which can miss this metal's."], "work_of_adhesion_J_per_m2": 3.67, "work_to_part_J_per_m2": 3.67, "work_to_part_before_sides_relax_J_per_m2": 4.07, "work_to_part_by_PET_MAD_J_per_m2": 4.33, "contact_angle_degrees": 80, "metal_surface_energy_J_per_m2": 3.13, "ceramic_surface_energy_mean_of_both_faces_J_per_m2": 3.75, "first_layer_above_highest_ceramic_atom_angstrom": 2.15, "first_layer_to_nearest_ceramic_atom": {"Cr–N": {"least_angstrom": 2.99, "mean_angstrom": 3.6}, "Cr–Ta": {"least_angstrom": 2.53, "mean_angstrom": 2.83}}, "in_the_top_angstrom_of_a_cell_of_the_bare_face": "1 Ta and 1 N", "area_angstrom2": 51.3, "film_principal_strains": [0.0552, -0.0094], "angle_as_laid_between_film_shortest_in_plane_bond_and_face_shortest_repeat_degrees": 33.6, "k_mesh": [4, 3, 1], "crystals": ["TaN is indexed in P-6m2, with a = 2.930 Å, c = 2.880 Å, as DFT relaxed it. It started from the Crystallography Open Database's entry 1538016, which PET-MAD relaxed first."], "structure_relaxed_by_PET_MAD": {"cell_angstrom": [[-5.214, 2.618, 0.0], [-3.944, -7.855, 0.0], [0.0, 0.0, 27.08]], "elements": ["N", "N", "N", "Ta", "Ta", "Ta", "N", "N", "N", "Ta", "Ta", "Ta", "N", "N", "N", "Ta", "Ta", "Ta", "N", "N", "N", "Ta", "Ta", "Ta", "N", "N", "N", "Ta", "Ta", "Ta", "N", "N", "N", "Ta", "Ta", "Ta", "N", "N", "N", "Ta", "Ta", "Ta", "Cr", "Cr", "Cr", "Cr", "Cr", "Cr", "Cr", "Cr", "Cr", "Cr", "Cr", "Cr", "Cr", "Cr", "Cr", "Cr", "Cr", "Cr", "Cr", "Cr", "Cr", "Cr", "Cr", "Cr", "Cr", "Cr", "Cr", "Cr", "Cr", "Cr", "Cr", "Cr"], "positions_angstrom": [[-2.462, -3.681, 5.5], [-1.148, -1.063, 5.5], [-3.777, -6.3, 5.5], [-3.981, -4.558, 6.269], [-2.666, -1.94, 6.269], [-1.351, 0.678, 6.269], [-4.537, -1.0, 6.782], [-3.222, 1.618, 6.782], [-5.852, -3.619, 6.782], [-6.456, -1.676, 7.394], [-5.141, 0.942, 7.394], [-7.77, -4.294, 7.394], [-3.243, -3.289, 8.01], [-1.928, -0.671, 8.01], [-4.557, -5.908, 8.01], [-5.182, -3.955, 8.775], [-3.867, -1.337, 8.775], [-2.552, 1.282, 8.775], [-5.805, -0.364, 9.154], [-4.491, 2.255, 9.154], [-7.12, -2.982, 9.154], [-2.546, -3.638, 10.035], [-1.233, -1.019, 10.038], [-3.86, -6.257, 10.033], [-4.463, -2.672, 10.452], [-3.152, -0.057, 10.48], [-5.78, -5.299, 10.451], [-6.424, -3.329, 11.197], [-5.102, -0.702, 11.233], [-3.798, 1.892, 11.228], [-1.876, -2.344, 11.728], [-4.496, -7.569, 11.723], [-3.159, -4.969, 11.728], [-3.851, -3.015, 12.673], [-2.515, -0.37, 12.686], [-5.133, -5.576, 12.663], [-5.718, -2.005, 12.706], [-4.419, 0.58, 12.832], [-7.061, -4.689, 12.698], [-7.308, -2.895, 13.748], [-6.263, -0.146, 13.739], [-8.867, -5.376, 13.733], [-10.493, -6.158, 15.711], [-12.497, -10.012, 15.701], [-13.061, -4.874, 15.626], [-14.919, -8.847, 15.728], [-12.601, -7.433, 15.516], [-10.717, -3.714, 15.503], [-10.032, -8.938, 15.947], [-7.979, -4.854, 15.93], [-11.414, -8.14, 17.606], [-9.442, -4.217, 17.59], [-13.96, -6.868, 17.62], [-11.988, -2.943, 17.613], [-11.753, -5.519, 17.558], [-13.68, -9.465, 17.575], [-9.102, -6.845, 17.604], [-11.087, -10.773, 17.655], [-10.406, -6.195, 19.497], [-12.378, -10.123, 19.497], [-13.013, -4.886, 19.497], [-14.985, -8.814, 19.497], [-12.696, -7.504, 19.497], [-10.723, -3.577, 19.497], [-10.088, -8.814, 19.497], [-8.116, -4.886, 19.497], [-11.392, -8.159, 21.58], [-9.42, -4.232, 21.58], [-13.999, -6.85, 21.58], [-12.027, -2.922, 21.58], [-11.71, -5.541, 21.58], [-13.682, -9.468, 21.58], [-9.102, -6.85, 21.58], [-11.074, -10.777, 21.58]]}, "structure_relaxed_by_DFT": {"cell_angstrom": [[-5.214, 2.618, 0.0], [-3.944, -7.855, 0.0], [0.0, 0.0, 27.08]], "elements": ["N", "N", "N", "Ta", "Ta", "Ta", "N", "N", "N", "Ta", "Ta", "Ta", "N", "N", "N", "Ta", "Ta", "Ta", "N", "N", "N", "Ta", "Ta", "Ta", "N", "N", "N", "Ta", "Ta", "Ta", "N", "N", "N", "Ta", "Ta", "Ta", "N", "N", "N", "Ta", "Ta", "Ta", "Cr", "Cr", "Cr", "Cr", "Cr", "Cr", "Cr", "Cr", "Cr", "Cr", "Cr", "Cr", "Cr", "Cr", "Cr", "Cr", "Cr", "Cr", "Cr", "Cr", "Cr", "Cr", "Cr", "Cr", "Cr", "Cr", "Cr", "Cr", "Cr", "Cr", "Cr", "Cr"], "positions_angstrom": [[-2.462, -3.681, 5.5], [-1.148, -1.063, 5.5], [-3.777, -6.3, 5.5], [-3.981, -4.558, 6.269], [-2.666, -1.94, 6.269], [-1.351, 0.678, 6.269], [-4.537, -1.0, 6.782], [-3.222, 1.618, 6.782], [-5.852, -3.619, 6.782], [-6.456, -1.676, 7.394], [-5.141, 0.942, 7.394], [-7.77, -4.294, 7.394], [-3.243, -3.289, 8.01], [-1.928, -0.671, 8.01], [-4.557, -5.908, 8.01], [-5.182, -3.955, 8.775], [-3.867, -1.337, 8.775], [-2.552, 1.282, 8.775], [-5.805, -0.364, 9.154], [-4.491, 2.255, 9.154], [-7.12, -2.982, 9.154], [-2.538, -3.64, 10.011], [-1.229, -1.024, 10.02], [-3.855, -6.265, 10.008], [-4.466, -2.673, 10.453], [-3.154, -0.058, 10.468], [-5.783, -5.296, 10.449], [-6.428, -3.329, 11.215], [-5.105, -0.715, 11.235], [-3.794, 1.899, 11.229], [-1.864, -2.34, 11.706], [-4.494, -7.585, 11.698], [-3.171, -4.968, 11.69], [-3.825, -3.009, 12.601], [-2.507, -0.381, 12.647], [-5.134, -5.612, 12.588], [-5.73, -2.038, 12.764], [-4.432, 0.582, 12.815], [-7.048, -4.666, 12.753], [-7.517, -2.798, 13.697], [-6.281, -0.155, 13.712], [-8.876, -5.355, 13.706], [-10.441, -6.15, 15.842], [-12.429, -10.022, 15.982], [-13.122, -4.801, 15.769], [-14.994, -8.747, 15.894], [-12.646, -7.418, 15.644], [-10.709, -3.602, 15.631], [-10.145, -8.836, 16.101], [-8.09, -4.753, 16.062], [-11.434, -8.085, 17.987], [-9.464, -4.17, 17.973], [-13.992, -6.801, 17.971], [-12.027, -2.885, 17.958], [-11.74, -5.48, 17.914], [-13.711, -9.41, 17.969], [-9.123, -6.794, 17.965], [-11.093, -10.726, 18.025], [-10.43, -6.14, 20.04], [-12.402, -10.068, 20.04], [-13.038, -4.831, 20.04], [-15.01, -8.759, 20.04], [-12.72, -7.45, 20.04], [-10.748, -3.522, 20.04], [-10.113, -8.759, 20.04], [-8.141, -4.831, 20.04], [-11.416, -8.104, 22.122], [-9.444, -4.177, 22.122], [-14.024, -6.795, 22.122], [-12.052, -2.868, 22.122], [-11.734, -5.486, 22.123], [-13.706, -9.413, 22.123], [-9.127, -6.795, 22.123], [-11.099, -10.722, 22.123]]}, "run_times": ["search of a film's placings with PET-MAD (74 atoms): 45 s on 16 vCPUs (AMD EPYC).", "r²SCAN+rVV10 relaxation of a slab in our DFT code, 7 runs (32 to 74 atoms): 32 to 690 s each on 16 vCPUs (AMD EPYC, Intel Xeon)."]}